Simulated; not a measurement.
{"material": "amorphous Al₀.₆Sr₀.₄O₁.₃ on Ge", "family": "amorphous insulators on silicon, germanium and other cubic channels", "design": {"channel": "Ge", "host": "Al", "guest": "Sr", "share": 0.4, "nitrogen": 0}, "what": "one cell of amorphous Al₀.₆Sr₀.₄O₁.₃", "formula": "Al30Sr20O65", "method": "Quenched from the melt with the learned potential PET-MAD, which also gave the vibrations, and relaxed with its cell in r²SCAN (our DFT code). The gap with vibrations is from one snapshot, so its difference from the gap at rest is noisy. A gap is at Γ. It passes over one filled level for every 20 anions, and up to as many empty ones that are spread over fewer than ten atoms. Our DFT code is version 0.2.0, and VASP is version 6.6.1, in our patched build r10. PET-MAD gives forces in two ways, as the gradient of its energy and by a quicker direct prediction, which needn't agree with it. This cell was quenched with the gradient, and the glasses in the method's own check against measurements with the direct forces. The optical permittivity is from r²SCAN in VASP.", "check_against_measurements": {"summary": "This method failed its check, against internal photoemission from one group on 12 channels and photoemission from seven groups on silicon. Between channels, a change in the insulator's conduction edge over the channel's valence edge was 0.68 eV off (root mean square), where 0.5 was allowed and predicting no change gives 0.70. A change of insulator was 0.69 eV off for electrons, against 0.64, and 0.87 for holes, against 0.92. Without silica, both were about twice as far off as predicting no change. Against internal photoemission, the conduction edges of insulators other than silica lay 0.5 eV too low on silicon, on average, and 0.5 eV too high on germanium. Barriers for holes were 0.7 eV too high on average, and Al₂O₃'s and HfO₂'s on silicon 0.9 to 2.3 eV too high. Nine of the alloy channels weren't compared, SiGe among them. The channel's gap, which the barrier for electrons subtracts, is unchecked, as are the density, the permittivity and the bonds.", "properties": {}}, "caveats": ["By our own rule, a cell is partly crystallised if its cations' strongest Bragg peak is over half a perfect crystal's. Glassy ones have 0.15 to 0.4 of it, and some lie between.", "The hybrid's gaps of these glasses can miss those of real films by about 2 eV either way. Silica's is 9.9 eV against a measured 8.9 (Afanas'ev and Stesmans, 2000)."], "quench_ps": 13.8, "partly_crystallised": false, "density_g_cm3": 3.401, "optical_permittivity_zz": 2.692, "gap_ev": {"r2scan": 3.787, "hse06": 4.793, "dielectric_dependent_pbe0": 6.652, "dielectric_dependent_pbe0_with_vibrations": 6.331}, "cations": {"Al": {"anions_around": 4.0, "median_bond_angstrom": 1.762}, "Sr": {"anions_around": 6.1, "median_bond_angstrom": 2.568}}, "largest_force_left_ev_angstrom": 0.039, "structure_from_learned_potential": {"lattice_angstrom": [[11.953, 0.0, 0.0], [0.0, 11.953, 0.0], [0.0, 0.0, 11.953]], "sites_fractional": [["Al", 0.7848, 0.3669, 0.8192], ["O", 0.0724, 0.0943, 0.0732], ["O", 0.8437, 0.24, 0.7792], ["O", 0.6886, 0.0773, 0.7101], ["O", 0.2565, 0.1518, 0.7928], ["O", 0.8914, 0.1231, 0.5816], ["Al", 0.1004, 0.5762, 0.1426], ["Al", 0.4045, 0.2844, 0.022], ["O", 0.0573, 0.5724, 0.4765], ["Sr", 0.8584, 0.5319, 0.1757], ["O", 0.397, 0.3537, 0.7556], ["O", 0.6471, 0.5758, 0.9384], ["Sr", 0.5823, 0.2289, 0.8233], ["Sr", 0.2617, 0.0627, 0.9931], ["Sr", 0.0642, 0.2976, 0.1029], ["O", 0.8574, 0.214, 0.0974], ["O", 0.4518, 0.166, 0.9533], ["Sr", 0.2107, 0.4559, 0.583], ["Sr", 0.828, 0.2028, 0.2983], ["O", 0.467, 0.7697, 0.1571], ["Al", 0.4414, 0.8507, 0.0396], ["Al", 0.9631, 0.7327, 0.0165], ["O", 0.845, 0.65, 0.0046], ["O", 0.5365, 0.2058, 0.6214], ["Al", 0.7812, 0.6121, 0.8754], ["Al", 0.2311, 0.6994, 0.9682], ["O", 0.9094, 0.4092, 0.3446], ["O", 0.2427, 0.044, 0.2097], ["O", 0.7454, 0.8186, 0.4871], ["O", 0.3492, 0.7809, 0.3594], ["O", 0.0561, 0.8264, 0.5372], ["O", 0.0084, 0.6954, 0.1609], ["Sr", 0.3127, 0.442, 0.2261], ["O", 0.7634, 0.4722, 0.5594], ["Al", 0.3298, 0.038, 0.7364], ["Al", 0.2693, 0.2976, 0.8184], ["O", 0.4893, 0.4037, 0.9999], ["O", 0.5969, 0.6175, 0.6932], ["O", 0.8127, 0.606, 0.3812], ["Al", 0.6273, 0.4511, 0.0137], ["Al", 0.3069, 0.1692, 0.254], ["O", 0.3795, 0.06, 0.5983], ["Sr", 0.0722, 0.5244, 0.8445], ["O", 0.1974, 0.2631, 0.2793], ["O", 0.7113, 0.0592, 0.4078], ["O", 0.8475, 0.83, 0.2925], ["Al", 0.6474, 0.9316, 0.4573], ["Al", 0.8353, 0.1006, 0.7177], ["O", 0.253, 0.6906, 0.5522], ["O", 0.3023, 0.8279, 0.996], ["Al", 0.7927, 0.4668, 0.4167], ["Al", 0.328, 0.1565, 0.4985], ["Al", 0.3464, 0.6637, 0.4443], ["Sr", 0.8594, 0.6511, 0.6085], ["O", 0.5216, 0.4363, 0.5552], ["Al", 0.1042, 0.6878, 0.556], ["O", 0.5694, 0.9366, 0.5803], ["O", 0.385, 0.247, 0.1605], ["Al", 0.1159, 0.2167, 0.3941], ["Al", 0.6385, 0.4926, 0.6369], ["Al", 0.5096, 0.7594, 0.305], ["O", 0.2744, 0.6059, 0.8694], ["Al", 0.0941, 0.0508, 0.2115], ["O", 0.182, 0.1228, 0.4889], ["O", 0.0843, 0.7324, 0.938], ["O", 0.7113, 0.3377, 0.9553], ["O", 0.6667, 0.098, 0.9852], ["O", 0.9359, 0.0198, 0.7874], ["O", 0.2328, 0.9325, 0.7266], ["O", 0.1107, 0.4902, 0.2597], ["O", 0.3278, 0.5183, 0.4194], ["O", 0.9097, 0.8619, 0.064], ["O", 0.648, 0.709, 0.2664], ["O", 0.7026, 0.3584, 0.3709], ["O", 0.0298, 0.4902, 0.0491], ["Sr", 0.2554, 0.9028, 0.5226], ["Al", 0.4763, 0.4964, 0.4251], ["O", 0.6423, 0.2378, 0.1825], ["Sr", 0.7213, 0.2379, 0.5505], ["Sr", 0.5416, 0.0659, 0.2511], ["Sr", 0.054, 0.8476, 0.7585], ["O", 0.5563, 0.8925, 0.3495], ["O", 0.0198, 0.1324, 0.3149], ["Sr", 0.9206, 0.9573, 0.452], ["Sr", 0.2483, 0.8243, 0.2025], ["O", 0.447, 0.9931, 0.0757], ["O", 0.0847, 0.3395, 0.4666], ["O", 0.1525, 0.3574, 0.7539], ["O", 0.4964, 0.4216, 0.3036], ["O", 0.6749, 0.4617, 0.1501], ["O", 0.3317, 0.2956, 0.5396], ["O", 0.5558, 0.8701, 0.9445], ["O", 0.475, 0.027, 0.7911], ["Al", 0.5414, 0.0576, 0.6532], ["Al", 0.9554, 0.831, 0.2025], ["O", 0.8003, 0.728, 0.7895], ["O", 0.6612, 0.3882, 0.738], ["Sr", 0.8965, 0.0463, 0.9812], ["O", 0.3897, 0.1335, 0.3686], ["Al", 0.0422, 0.4588, 0.3866], ["O", 0.0507, 0.6503, 0.6868], ["Al", 0.5305, 0.0316, 0.9543], ["Al", 0.7547, 0.7387, 0.3604], ["Sr", 0.4555, 0.5416, 0.834], ["Al", 0.7178, 0.2214, 0.0554], ["O", 0.228, 0.6344, 0.1063], ["O", 0.4964, 0.6445, 0.421], ["O", 0.063, 0.9128, 0.2506], ["O", 0.2672, 0.3073, 0.9679], ["Al", 0.6191, 0.3687, 0.2497], ["Sr", 0.6762, 0.7572, 0.0779], ["O", 0.8545, 0.4937, 0.8244], ["Sr", 0.0702, 0.1838, 0.6736], ["Al", 0.4479, 0.3214, 0.6199], ["Sr", 0.6275, 0.8144, 0.7339]]}, "structure_after_r2scan": {"lattice_angstrom": [[12.414, -0.184, 0.351], [-0.184, 11.397, 0.248], [0.351, 0.248, 12.447]], "sites_fractional": [["Al", 0.7645, 0.3601, 0.8133], ["O", 0.0649, 0.1097, 0.0782], ["O", 0.8198, 0.2248, 0.7931], ["O", 0.7131, 0.0315, 0.7252], ["O", 0.2579, 0.1384, 0.795], ["O", 0.9025, 0.1038, 0.601], ["Al", 0.0969, 0.5781, 0.1542], ["Al", 0.4145, 0.2898, 0.0118], ["O", 0.0494, 0.5657, 0.4907], ["Sr", 0.8617, 0.4735, 0.1309], ["O", 0.3938, 0.3572, 0.7446], ["O", 0.6549, 0.5977, 0.9142], ["Sr", 0.5918, 0.1649, 0.8086], ["Sr", 0.2768, 0.0542, 0.9893], ["Sr", 0.1377, 0.3038, 0.0916], ["O", 0.8408, 0.2548, 0.1041], ["O", 0.4716, 0.155, 0.9694], ["Sr", 0.2, 0.4435, 0.5808], ["Sr", 0.8385, 0.2179, 0.2939], ["O", 0.4748, 0.7476, 0.1802], ["Al", 0.4491, 0.8484, 0.0761], ["Al", 0.9685, 0.7308, 0.02], ["O", 0.862, 0.6419, 0.9806], ["O", 0.5287, 0.1917, 0.6194], ["Al", 0.7924, 0.6212, 0.8591], ["Al", 0.2381, 0.7099, 0.9814], ["O", 0.9175, 0.4157, 0.3444], ["O", 0.2327, 0.0581, 0.1968], ["O", 0.7407, 0.8345, 0.4829], ["O", 0.3105, 0.796, 0.3763], ["O", 0.0388, 0.8142, 0.5477], ["O", 0.9901, 0.6806, 0.1596], ["Sr", 0.3181, 0.4712, 0.2389], ["O", 0.7542, 0.4232, 0.5385], ["Al", 0.302, 0.0205, 0.7226], ["Al", 0.2746, 0.2905, 0.8105], ["O", 0.4876, 0.4212, 0.9794], ["O", 0.6309, 0.6071, 0.6685], ["O", 0.8187, 0.6172, 0.4201], ["Al", 0.6204, 0.4686, 0.992], ["Al", 0.3029, 0.1786, 0.2453], ["O", 0.3513, 0.05, 0.5779], ["Sr", 0.0985, 0.5262, 0.8552], ["O", 0.199, 0.2717, 0.2838], ["O", 0.7133, 0.0815, 0.4022], ["O", 0.8578, 0.8412, 0.3009], ["Al", 0.6504, 0.9431, 0.4447], ["Al", 0.8448, 0.0846, 0.736], ["O", 0.2413, 0.6798, 0.562], ["O", 0.3208, 0.836, 0.0172], ["Al", 0.7972, 0.4698, 0.4051], ["Al", 0.3113, 0.1603, 0.4843], ["Al", 0.3346, 0.6726, 0.4512], ["Sr", 0.869, 0.6031, 0.6171], ["O", 0.5211, 0.4351, 0.5487], ["Al", 0.0977, 0.6772, 0.5696], ["O", 0.5696, 0.9526, 0.5608], ["O", 0.3665, 0.2737, 0.1464], ["Al", 0.1094, 0.2151, 0.3898], ["Al", 0.6425, 0.4687, 0.6223], ["Al", 0.5356, 0.7574, 0.3079], ["O", 0.2855, 0.6166, 0.8857], ["Al", 0.0888, 0.0536, 0.2069], ["O", 0.173, 0.1195, 0.4802], ["O", 0.0956, 0.7402, 0.9501], ["O", 0.7003, 0.3471, 0.9508], ["O", 0.6794, 0.098, 0.0267], ["O", 0.9484, 0.0271, 0.81], ["O", 0.1852, 0.9425, 0.7053], ["O", 0.1216, 0.5066, 0.2749], ["O", 0.3295, 0.5187, 0.4299], ["O", 0.9103, 0.8602, 0.0683], ["O", 0.6668, 0.7066, 0.2796], ["O", 0.7204, 0.3981, 0.3138], ["O", 0.0502, 0.4811, 0.0601], ["Sr", 0.2175, 0.9044, 0.5133], ["Al", 0.4728, 0.5051, 0.4293], ["O", 0.6158, 0.271, 0.1682], ["Sr", 0.7287, 0.1993, 0.5656], ["Sr", 0.5445, 0.0961, 0.2771], ["Sr", 0.0191, 0.8327, 0.7613], ["O", 0.5671, 0.9009, 0.3434], ["O", 0.0192, 0.1263, 0.3167], ["Sr", 0.9225, 0.9518, 0.4593], ["Sr", 0.2479, 0.8334, 0.215], ["O", 0.4515, 0.9928, 0.1315], ["O", 0.0795, 0.3354, 0.4644], ["O", 0.1584, 0.3498, 0.7616], ["O", 0.4997, 0.4435, 0.3064], ["O", 0.6579, 0.5051, 0.1201], ["O", 0.3329, 0.2908, 0.5445], ["O", 0.5617, 0.888, 0.9884], ["O", 0.437, 0.9989, 0.7544], ["Al", 0.4849, 0.0429, 0.6229], ["Al", 0.9527, 0.8261, 0.2007], ["O", 0.8247, 0.7378, 0.7675], ["O", 0.6508, 0.3634, 0.731], ["Sr", 0.8979, 0.0681, 0.993], ["O", 0.3755, 0.1447, 0.3579], ["Al", 0.0414, 0.4634, 0.3913], ["O", 0.052, 0.6285, 0.6987], ["Al", 0.5482, 0.0379, 0.0261], ["Al", 0.7649, 0.7434, 0.37], ["Sr", 0.4587, 0.5508, 0.8158], ["Al", 0.7096, 0.2421, 0.0626], ["O", 0.2221, 0.6442, 0.1154], ["O", 0.4828, 0.6637, 0.4222], ["O", 0.066, 0.9038, 0.2351], ["O", 0.2869, 0.2912, 0.9517], ["Al", 0.6143, 0.4084, 0.2307], ["Sr", 0.6811, 0.732, 0.0817], ["O", 0.8392, 0.4908, 0.8026], ["Sr", 0.0802, 0.1506, 0.6856], ["Al", 0.4454, 0.3146, 0.6183], ["Sr", 0.6655, 0.8213, 0.6884]]}, "run_times": ["r²SCAN and HSE06 on the channel's crystal in our DFT code (8 atoms): 44 s on 16 vCPUs (Intel Xeon).", "melt and quench of the insulator on the channel with PET-MAD, 10 runs (242 atoms): 986 to 2,566 s each on 16 vCPUs (AMD EPYC).", "r²SCAN relaxation of the stack in our DFT code, 10 runs (242 atoms): 253 to 791 s each on 16 vCPUs (AMD EPYC, Intel Xeon).", "melt, quench and vibrations of the glass with PET-MAD, on its energy's gradient, 6 runs (115 atoms): 4,241 to 4,320 s each on 4 vCPUs (AMD EPYC).", "r²SCAN relaxation of the glass in our DFT code, 6 runs (115 atoms): 135 to 462 s each on 16 vCPUs (AMD EPYC, Intel Xeon).", "levels of the glass in our DFT code, once with HSE06 and twice with dielectric-dependent PBE0, 6 runs (115 atoms): 207 to 743 s each on 16 vCPUs (AMD EPYC, Intel Xeon)."]}